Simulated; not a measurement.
{"formula": "LuGa2", "space_group": "Imma", "property": "optical response and colour of a metal", "method": {"name": "r²SCAN", "program": "dft", "known_error": "In our tests on 21 metals, its reflectance near 633 nm missed the measured one by 4 percentage points in the median, but by 19 to 28 in copper, TiN and AuAl₂, and in an earlier test by 38 in VN."}, "notes": ["The spectrum is that of independent particles, without local fields or spin–orbit coupling. The free electrons' damping isn't calculated, but taken as 0.1 eV. The transitions between bands are smeared by 0.1 eV, and their lifetimes, which would smooth peaks and dips, are left out.", "A reflectance is a flat surface's at normal incidence, and the colour is that of its mirror reflection in daylight. They and ε are means over polarisations. The film is free-standing and has that mean ε, and the sunlight is AM1.5G. The sphere is far smaller than the wavelength, and a value for a range is a mean over photon energy. The dip is the lowest clear local minimum from 390 to 750 nm, and its place is only rough.", "The lowest plasmon is taken as the first energy at which ε₁ rises through zero with an ε₂ under 2, or under 5 if that zero is sharp. The strongest peak of energy loss can lie far higher. Over 8 eV ε₁ often grazes zero, so the plasmon can be many eV wide, and another zero could have counted. Its energy hasn't been tested against measurement."], "values": {"unscreened_plasma_energy_of_free_electrons_eV": 4.64, "least_unscreened_plasma_energy_over_polarisations_eV": 4.28, "polarisation_of_plasmon_and_onset": "along b", "lowest_plasmon_eV": 14.87, "interband_onset_eV": null, "reflectance_percent": {"450 nm": 57, "550 nm": 53, "633 nm": 49, "650 nm": 50}, "permittivity_at_633_nm": {"ε1": 4.2, "ε2": 20}, "dip_in_reflectance": {"wavelength_nm": 620, "reflectance_percent": 49}, "interband_ε2": {"0.5 eV": 52, "0.75 eV": 40, "1 eV": 35, "1.25 eV": 28, "1.5 eV": 23, "2 eV": 19, "3 eV": 20, "5 eV": 8.3}, "colour_CIELAB": {"L*": 78, "a*": -2, "b*": -4, "C*": 5}, "sunlight_absorbed_by_an_opaque_piece_percent": 41, "daylight_through_a_10_nm_film_percent": 19, "width_of_hyperbolic_range_eV": 0.0, "absorption_of_a_small_sphere_in_water_um2_per_um3": {"400 to 700 nm": 11, "700 to 1350 nm": 5.6}, "mean_interband_ε2_from_800_to_2500_nm": 34}, "structure": {"cell": {"a": 4.152, "b": 6.812, "c": 8.028}, "sites": [["Lu", "4e", 0, 0.25, 0.0609], ["Ga", "8h", 0, 0.0505, 0.6599]], "relaxed_in": "r²SCAN", "starting_structure": "a calculated one from the Materials Project"}, "ground_state": {"method": "r²SCAN", "program": "dft", "energy_above_hull_meV_per_atom": 0, "magnetic_order": "none"}, "notes_on_the_results": {"notes": ["The free electrons' plasma energy is 4.64 eV (4.3 along a, 5.3 along b and 4.3 along c). The plasmon is given for light polarised along b, where the crystal conducts best. That polarisation's ε₁ first rises through zero at 1.76 eV, but with an ε₂ of 15 that is too damped to count as a plasmon. The lowest zero that is sharp, or has little loss, is the plasmon at 14.87 eV.", "Up to 8 eV, the mean ε₂ of the transitions between bands has a local peak of 25 at 2.4 eV. For light polarised along b, the ε₂ of the transitions between bands is already over 1 at 0.3 eV, the lowest energy that is looked at, so no onset is given. A clear window, in which it stays under 1 just above the plasmon, is looked for only where the plasmon lies under 5 eV.", "At 633 nm, by axis, ε is 3.7 + 20i along a, 5.5 + 13i along b and 3.5 + 25i along c. Depending on the polarisation, it reflects 51% along a, 42% along b and 55% along c, a contrast of 13 points.", "The absorption of a small sphere of it in water has no strong, clear peak between 0.5 and 5 eV, but rises to 62 μm² per μm³ by 5 eV. The sphere's plasmon needs ε₁ near −3.5 and a small ε₂.", "From 2.35 eV to 2.93 eV, ε₁ is negative for one polarisation and positive for another, and that is the widest of several such stretches. But to count as hyperbolic it has to be larger in size than ε₂ in both, and no such range is 0.05 eV wide. Within that stretch it comes nearest at 2.58 eV, where ε is 5.9 + 21i along a, 1.4 + 22i along b and −8.2 + 28i along c."]}, "run_times": {"this_property": ["r²SCAN single point with independent-particle optics (6 atoms, 576 k-points, 44 empty bands): 45 min on 4 vCPUs (AMD EPYC)."]}}